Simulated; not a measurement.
{"series": "the reactions of one bond (at Hf63–O190, one of the stack's own Hf–O bonds) in a stack of amorphous HfO₂ on monolayer WS₂, by the reagent", "what_changes": "the reagent", "about": "These values are gathered from the members' own records, and the series may have further members that aren't given here. A pair of members is compared in the methods that have both. The methods disagree on it if two put it in opposite orders, each by more than any stated margin, and it's otherwise too close to tell if one is within that margin. Signs are counted likewise. A percentage is null where the mean size is within the margin. Agreement between methods doesn't show that they're right.", "quantities": [{"quantity": "the barrier from the start, in eV", "methods_and_checks": ["Plane-wave PAW DFT, with waves that fade out about a cutoff of 510 eV and end at 561, the one k-point (¼, ¼, ¼) and 0.01 eV of Gaussian smearing. A learned potential proposed each route, and r²SCAN and HSE06 each relaxed its ends and its elastic band, unless a member's note says otherwise. The other hybrids are single points on HSE06's path, and the other functionals on r²SCAN's. Each member has its own lowest route, so the partner atoms can differ, as well as what the series changes. A route has a start and an end. Each is this route's own local minimum, with the reactants or the products side by side, and their lowest form can lie well under it. In this stack r²SCAN has rVV10 and HSE06 has D3(BJ), and the others have no dispersion. Against 10 measured activation energies of H₂'s reaction with dangling bonds and of the H's loss, with zero-point terms, HSE06 was 0.35 eV off on average (16% of their size). That missed our marks, but beat predicting no change between like cases. The others' mean misses were: HISS 0.36 eV (17%), r²SCAN 0.39 eV (18%). At the Si and Ge of a channel, its barriers counted from H₂ in the gas were on average 0.33 eV too low (21%), and its energies to free an H atom 0.48 eV too high (18%). Some of the measured barriers count from H₂ dissolved in the oxide, which could move that first error by 0.1 eV (6%) either way. Those are all in Si, SiGe, SiC or SiO₂, and no other material's, passivant's or step's energy was checked."], "members": [{"member": "HF", "note": "The step is Hf–O + HF → Hf–F + H–O. In HSE06 and r²SCAN the start reacted as it relaxed, so it was relaxed again with Hf63–F199 and O190–H200 held apart, at about a learned potential's distance. It is no minimum, and energies that count from it depend on that distance. In HSE06 and r²SCAN the program warned that the band's barrier is doubtful. In HSE06 and r²SCAN no point of the path is higher than its start, which stands for the top.", "HSE06": 0.0, "HISS": 0.0, "r²SCAN": 0.0, "RPBE": 0.0}, {"member": "H₂", "note": "The step is Hf–O + H₂ → Hf–H + H–O. The two paths differ in whether Hf92–O174 changes, so some of the functionals' spread may come from that.", "HSE06": 0.65, "HISS": 0.73, "r²SCAN": 0.6, "RPBE": 0.52}], "agreement": {"margin": 0.05, "all methods": {"on_each_member's_sign": {"agree": 1, "disagree": 0, "too_close_to_tell": 1}, "on_each_pair's_order": {"agree": 1, "disagree": 0}}, "HISS against HSE06": {"on_each_member's_sign": {"agree": 1, "disagree": 0, "too_close_to_tell": 1}, "on_each_pair's_order": {"agree": 1, "disagree": 0}, "mean_difference": 0.04, "mean_absolute_difference_as_percent_of_the_mean_size": 12.3, "mean_absolute_difference_in_changes_between_members_as_percent_of_their_mean_size": 12.3}, "r²SCAN against HSE06": {"on_each_member's_sign": {"agree": 1, "disagree": 0, "too_close_to_tell": 1}, "on_each_pair's_order": {"agree": 1, "disagree": 0}, "mean_difference": -0.025, "mean_absolute_difference_as_percent_of_the_mean_size": 7.7, "mean_absolute_difference_in_changes_between_members_as_percent_of_their_mean_size": 7.7}, "RPBE against HSE06": {"on_each_member's_sign": {"agree": 1, "disagree": 0, "too_close_to_tell": 1}, "on_each_pair's_order": {"agree": 1, "disagree": 0}, "mean_difference": -0.065, "mean_absolute_difference_as_percent_of_the_mean_size": 20.0, "mean_absolute_difference_in_changes_between_members_as_percent_of_their_mean_size": 20.0}}}, {"quantity": "the reverse barrier, in eV", "methods_and_checks": ["Plane-wave PAW DFT, with waves that fade out about a cutoff of 510 eV and end at 561, the one k-point (¼, ¼, ¼) and 0.01 eV of Gaussian smearing. A learned potential proposed each route, and r²SCAN and HSE06 each relaxed its ends and its elastic band, unless a member's note says otherwise. The other hybrids are single points on HSE06's path, and the other functionals on r²SCAN's. Each member has its own lowest route, so the partner atoms can differ, as well as what the series changes. A route has a start and an end. Each is this route's own local minimum, with the reactants or the products side by side, and their lowest form can lie well under it. In this stack r²SCAN has rVV10 and HSE06 has D3(BJ), and the others have no dispersion. Against 10 measured activation energies of H₂'s reaction with dangling bonds and of the H's loss, with zero-point terms, HSE06 was 0.35 eV off on average (16% of their size). That missed our marks, but beat predicting no change between like cases. The others' mean misses were: HISS 0.36 eV (17%), r²SCAN 0.39 eV (18%). At the Si and Ge of a channel, its barriers counted from H₂ in the gas were on average 0.33 eV too low (21%), and its energies to free an H atom 0.48 eV too high (18%). Some of the measured barriers count from H₂ dissolved in the oxide, which could move that first error by 0.1 eV (6%) either way. Those are all in Si, SiGe, SiC or SiO₂, and no other material's, passivant's or step's energy was checked."], "members": [{"member": "HF", "note": "The step is Hf–O + HF → Hf–F + H–O. In HSE06 and r²SCAN the start reacted as it relaxed, so it was relaxed again with Hf63–F199 and O190–H200 held apart, at about a learned potential's distance. It is no minimum, and energies that count from it depend on that distance. In HSE06 and r²SCAN the program warned that the band's barrier is doubtful. In HSE06 and r²SCAN no point of the path is higher than its start, which stands for the top.", "HSE06": 1.31, "HISS": 1.41, "r²SCAN": 1.31, "RPBE": 1.34}, {"member": "H₂", "note": "The step is Hf–O + H₂ → Hf–H + H–O. The two paths differ in whether Hf92–O174 changes, so some of the functionals' spread may come from that.", "HSE06": 0.23, "HISS": 0.32, "r²SCAN": 0.15, "RPBE": 0.09}], "agreement": {"margin": 0.05, "all methods": {"on_each_member's_sign": {"agree": 2, "disagree": 0}, "on_each_pair's_order": {"agree": 1, "disagree": 0}}, "HISS against HSE06": {"on_each_member's_sign": {"agree": 2, "disagree": 0}, "on_each_pair's_order": {"agree": 1, "disagree": 0}, "mean_difference": 0.095, "mean_absolute_difference_as_percent_of_the_mean_size": 12.3, "mean_absolute_difference_in_changes_between_members_as_percent_of_their_mean_size": 0.9}, "r²SCAN against HSE06": {"on_each_member's_sign": {"agree": 2, "disagree": 0}, "on_each_pair's_order": {"agree": 1, "disagree": 0}, "mean_difference": -0.04, "mean_absolute_difference_as_percent_of_the_mean_size": 5.2, "mean_absolute_difference_in_changes_between_members_as_percent_of_their_mean_size": 7.4}, "RPBE against HSE06": {"on_each_member's_sign": {"agree": 2, "disagree": 0}, "on_each_pair's_order": {"agree": 1, "disagree": 0}, "mean_difference": -0.055, "mean_absolute_difference_as_percent_of_the_mean_size": 11.0, "mean_absolute_difference_in_changes_between_members_as_percent_of_their_mean_size": 15.7}}}, {"quantity": "the reaction energy, in eV", "methods_and_checks": ["Plane-wave PAW DFT, with waves that fade out about a cutoff of 510 eV and end at 561, the one k-point (¼, ¼, ¼) and 0.01 eV of Gaussian smearing. A learned potential proposed each route, and r²SCAN and HSE06 each relaxed its ends and its elastic band, unless a member's note says otherwise. The other hybrids are single points on HSE06's path, and the other functionals on r²SCAN's. Each member has its own lowest route, so the partner atoms can differ, as well as what the series changes. A route has a start and an end. Each is this route's own local minimum, with the reactants or the products side by side, and their lowest form can lie well under it. In this stack r²SCAN has rVV10 and HSE06 has D3(BJ), and the others have no dispersion. Against 10 measured activation energies of H₂'s reaction with dangling bonds and of the H's loss, with zero-point terms, HSE06 was 0.35 eV off on average (16% of their size). That missed our marks, but beat predicting no change between like cases. The others' mean misses were: HISS 0.36 eV (17%), r²SCAN 0.39 eV (18%). At the Si and Ge of a channel, its barriers counted from H₂ in the gas were on average 0.33 eV too low (21%), and its energies to free an H atom 0.48 eV too high (18%). Some of the measured barriers count from H₂ dissolved in the oxide, which could move that first error by 0.1 eV (6%) either way. Those are all in Si, SiGe, SiC or SiO₂, and no other material's, passivant's or step's energy was checked."], "members": [{"member": "HF", "note": "The step is Hf–O + HF → Hf–F + H–O. In HSE06 and r²SCAN the start reacted as it relaxed, so it was relaxed again with Hf63–F199 and O190–H200 held apart, at about a learned potential's distance. It is no minimum, and energies that count from it depend on that distance. In HSE06 and r²SCAN the program warned that the band's barrier is doubtful. In HSE06 and r²SCAN no point of the path is higher than its start, which stands for the top.", "HSE06": -1.31, "HISS": -1.41, "r²SCAN": -1.31, "RPBE": -1.34}, {"member": "H₂", "note": "The step is Hf–O + H₂ → Hf–H + H–O. The two paths differ in whether Hf92–O174 changes, so some of the functionals' spread may come from that.", "HSE06": 0.42, "HISS": 0.41, "r²SCAN": 0.45, "RPBE": 0.43}], "agreement": {"margin": 0.05, "all methods": {"on_each_member's_sign": {"agree": 2, "disagree": 0}, "on_each_pair's_order": {"agree": 1, "disagree": 0}}, "HISS against HSE06": {"on_each_member's_sign": {"agree": 2, "disagree": 0}, "on_each_pair's_order": {"agree": 1, "disagree": 0}, "mean_difference": -0.055, "mean_absolute_difference_as_percent_of_the_mean_size": 6.4, "mean_absolute_difference_in_changes_between_members_as_percent_of_their_mean_size": 5.2}, "r²SCAN against HSE06": {"on_each_member's_sign": {"agree": 2, "disagree": 0}, "on_each_pair's_order": {"agree": 1, "disagree": 0}, "mean_difference": 0.015, "mean_absolute_difference_as_percent_of_the_mean_size": 1.7, "mean_absolute_difference_in_changes_between_members_as_percent_of_their_mean_size": 1.7}, "RPBE against HSE06": {"on_each_member's_sign": {"agree": 2, "disagree": 0}, "on_each_pair's_order": {"agree": 1, "disagree": 0}, "mean_difference": -0.01, "mean_absolute_difference_as_percent_of_the_mean_size": 2.3, "mean_absolute_difference_in_changes_between_members_as_percent_of_their_mean_size": 2.3}}}, {"quantity": "the top's height over the separated reactants, with the site neutral, any molecule in the gas and any carrier at the band edge of monolayer WS₂, in eV", "methods_and_checks": ["Plane-wave PAW DFT, with waves that fade out about a cutoff of 510 eV and end at 561, the one k-point (¼, ¼, ¼) and 0.01 eV of Gaussian smearing. A learned potential proposed each route, and r²SCAN and HSE06 each relaxed its ends and its elastic band, unless a member's note says otherwise. The other hybrids are single points on HSE06's path, and the other functionals on r²SCAN's. Each member has its own lowest route, so the partner atoms can differ, as well as what the series changes. A route has a start and an end. Each is this route's own local minimum, with the reactants or the products side by side, and their lowest form can lie well under it. In this stack r²SCAN has rVV10 and HSE06 has D3(BJ), and the others have no dispersion. Against 10 measured activation energies of H₂'s reaction with dangling bonds and of the H's loss, with zero-point terms, HSE06 was 0.35 eV off on average (16% of their size). That missed our marks, but beat predicting no change between like cases. The others' mean misses were: HISS 0.36 eV (17%), r²SCAN 0.39 eV (18%). At the Si and Ge of a channel, its barriers counted from H₂ in the gas were on average 0.33 eV too low (21%), and its energies to free an H atom 0.48 eV too high (18%). Some of the measured barriers count from H₂ dissolved in the oxide, which could move that first error by 0.1 eV (6%) either way. Those are all in Si, SiGe, SiC or SiO₂, and no other material's, passivant's or step's energy was checked."], "members": [{"member": "HF", "note": "The step is Hf–O + HF → Hf–F + H–O. In HSE06 and r²SCAN the start reacted as it relaxed, so it was relaxed again with Hf63–F199 and O190–H200 held apart, at about a learned potential's distance. It is no minimum, and energies that count from it depend on that distance. In HSE06 and r²SCAN the program warned that the band's barrier is doubtful. In HSE06 and r²SCAN no point of the path is higher than its start, which stands for the top.", "HSE06": 0.26, "HISS": 0.49, "r²SCAN": 0.11, "RPBE": 1.15}, {"member": "H₂", "note": "The step is Hf–O + H₂ → Hf–H + H–O. The two paths differ in whether Hf92–O174 changes, so some of the functionals' spread may come from that.", "HSE06": 0.96, "HISS": 1.23, "r²SCAN": 0.99, "RPBE": 1.47}], "agreement": {"margin": 0.05, "all methods": {"on_each_member's_sign": {"agree": 2, "disagree": 0}, "on_each_pair's_order": {"agree": 1, "disagree": 0}}, "HISS against HSE06": {"on_each_member's_sign": {"agree": 2, "disagree": 0}, "on_each_pair's_order": {"agree": 1, "disagree": 0}, "mean_difference": 0.25, "mean_absolute_difference_as_percent_of_the_mean_size": 41.0, "mean_absolute_difference_in_changes_between_members_as_percent_of_their_mean_size": 5.7}, "r²SCAN against HSE06": {"on_each_member's_sign": {"agree": 2, "disagree": 0}, "on_each_pair's_order": {"agree": 1, "disagree": 0}, "mean_difference": -0.06, "mean_absolute_difference_as_percent_of_the_mean_size": 14.8, "mean_absolute_difference_in_changes_between_members_as_percent_of_their_mean_size": 25.7}, "RPBE against HSE06": {"on_each_member's_sign": {"agree": 2, "disagree": 0}, "on_each_pair's_order": {"agree": 1, "disagree": 0}, "mean_difference": 0.7, "mean_absolute_difference_as_percent_of_the_mean_size": 114.8, "mean_absolute_difference_in_changes_between_members_as_percent_of_their_mean_size": 54.3}}}]}